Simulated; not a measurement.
{"material": "PbI₂ on Sb₂Te₃", "family": "stacked monolayers of unlike semiconductors", "design": {"first": "Sb2Te3", "second": "PbI2"}, "what": "The band offsets of one monolayer on another. The barrier for an electron is the second sheet's conduction edge less the first's, and for a hole the first's valence edge less the second's. Where a sheet's two faces are of different elements, the one named last faces the other sheet. A polar sheet's free structure may be given either way up. No sheet's stability was tested. Structures are Cartesian, in Å.", "method": "The programs are VASP 6.6.1 (our patched build r9) and our DFT code, both without spin polarisation. Each free sheet is relaxed in r²SCAN+rVV10 in VASP, within its structure type, after a rough relaxation in PBEsol. Its band edges against the vacuum are from HSE06 in VASP, plus a shift by spin–orbit coupling. Its r²SCAN edges, which are given for comparison, are also VASP's, without the coupling. For Sb₂Te₃, the spin–orbit shift is from r²SCAN in VASP. For PbI₂, the spin–orbit shift is the difference between HSE06's bands with and without the coupling, in our DFT code. That sheet's bands are then interpolated onto a finer k-mesh, with the help of r²SCAN's bands with the coupling, also from our DFT code. A slightly strained common cell gives the spacing, the binding and the dipole that joining makes, which is added to the offsets. The stack is relaxed in r²SCAN+rVV10 in VASP, with no dipole correction, and then in our DFT code, with a dipole correction, to forces of 0.03 eV/Å. Its binding and dipole are from single points in r²SCAN+rVV10 in our DFT code, with a dipole correction and without spin–orbit coupling. The common cell stands for a twisted or incommensurate stack, on which the spacing and binding depend. The sheets' mixing of states and screening of each other are left out, as are excitons, and an alloy is one ordered cell. The check against measurements used only VASP, with spin–orbit shifts from r²SCAN, so the steps in our DFT code are untested against measurement.", "check_against_measurements": {"summary": "No barrier for electrons was scored against a measurement in this family. Five between dichalcogenides of Mo, W or Pt were missed by 0.07 eV on average (Baranowski 2017, Li 2021, Catanzaro 2023, Zhao 2024, Zhang 2025). The one that was found for another sheet, from MoS₂ into BN, is converted from two measurements for holes that disagree (Xing 2020, Huberich 2026), and the calculation is 1.3 eV under their mean. The barrier for holes failed its check, mostly through doubtful measurements that it missed by up to 2.8 eV, as from WSe₂ into SnS₂ (Zribi 2019). It was 0.4 to 0.5 eV too small into BN from three dichalcogenides (Ulstrup 2019, Sushko 2020, Magorrian 2022), and 0.4 too large from MoSe₂ into PbI₂ (Xiao 2020). From WS₂ into GaS it is 0.97 eV, against 0.58 for stoichiometric GaS and 0.92 for a sulphur-poor film (Lu 2021). The least change below is a guess from those misses. No binding energy was checked.", "properties": {"barrier for electrons": {"bar": "unchecked", "least_change_taken_as_resolved": "0.6 eV"}}, "failed": {"barrier for holes": "an error in a change of 1.12 eV, against a bar of 0.35 and 1.07 for predicting no change, mostly through three doubtful measurements among nine"}}, "caution": "Some of these results are doubtful; see the notes after them.", "first": {"name": "Sb2Te3", "formula": "Sb2Te3", "structure_type": "five planes, like Bi₂Te₃", "edges_against_the_facing_vacuum_eV": {"r2SCAN": {"valence": -5.108, "conduction": -4.169}, "HSE06": {"valence": -5.252, "conduction": -4.156}, "HSE06_with_spin_orbit_shift": {"valence": -5.186, "conduction": -4.468}}, "edges_in_this_cell's_zone": ["0.35 Å⁻¹ from Γ", "Γ"], "gap_eV": 0.718, "least_direct_gap_eV": 0.953, "vacuum_rise_from_far_to_facing_side_eV": 0.0, "before_relaxing": {"symbols": ["Te", "Sb", "Te", "Sb", "Te"], "cell": [[4.245, 0.0, 0.0], [-2.1225, 3.676278, 0.0], [0.0, 0.0, 19.66]], "positions": [[0.0, 0.0, 7.0], [0.0, 2.450852, 8.415], [2.1225, 1.225426, 9.83], [0.0, 0.0, 11.245], [0.0, 2.450852, 12.66]]}, "relaxed": {"symbols": ["Te", "Sb", "Te", "Sb", "Te"], "cell": [[4.262789, 0.0, 0.0], [-2.131394, 3.691684, 0.0], [0.0, 0.0, 21.381159]], "positions": [[0.0, 0.0, 7.0], [0.0, 2.461122, 8.701821], [2.131394, 1.230561, 10.690579], [-0.0, 0.0, 12.679337], [0.0, 2.461122, 14.381159]]}}, "second": {"name": "PbI2", "formula": "PbI2", "structure_type": "octahedra, like CdI₂", "edges_against_the_facing_vacuum_eV": {"r2SCAN": {"valence": -6.648, "conduction": -3.652}, "HSE06": {"valence": -6.923, "conduction": -3.611}, "HSE06_with_spin_orbit_shift": {"valence": -6.747, "conduction": -4.297}}, "edges_in_this_cell's_zone": ["0.29 Å⁻¹ from Γ", "Γ"], "gap_eV": 2.45, "least_direct_gap_eV": 2.702, "vacuum_rise_from_far_to_facing_side_eV": 0.0, "before_relaxing": {"symbols": ["I", "Pb", "I"], "cell": [[4.4902, 0.0, 0.0], [-2.2451, 3.888627, 0.0], [0.0, 0.0, 17.543427]], "positions": [[0.0, 2.592418, 7.0], [0.0, 0.0, 8.771713], [2.2451, 1.296209, 10.543427]]}, "relaxed": {"symbols": ["I", "Pb", "I"], "cell": [[4.564774, 0.0, 0.0], [-2.282387, 3.95321, 0.0], [0.0, 0.0, 17.767776]], "positions": [[-0.0, 2.635473, 7.0], [-0.0, 0.0, 8.883888], [2.282387, 1.317737, 10.767776]]}}, "alignment": "type I, with both carriers lowest in Sb₂Te₃", "barriers_from_first_into_second_eV": {"electron": 0.116, "hole": 1.616}, "stack": {"principal_strains": [[0.0145, 0.0145], [-0.0139, -0.0139]], "spacing_A": 3.644, "rigid_binding_meV_per_A2": 10.91, "rise_of_second_sheet_by_the_dipole_eV": -0.055, "before_relaxing": {"symbols": ["Te", "Sb", "Te", "Sb", "Te", "Te", "Sb", "Te", "Sb", "Te", "Te", "Sb", "Te", "Sb", "Te", "Te", "Sb", "Te", "Sb", "Te", "Te", "Sb", "Te", "Sb", "Te", "Te", "Sb", "Te", "Sb", "Te", "Te", "Sb", "Te", "Sb", "Te", "Te", "Sb", "Te", "Sb", "Te", "Te", "Sb", "Te", "Sb", "Te", "Te", "Sb", "Te", "Sb", "Te", "Te", "Sb", "Te", "Sb", "Te", "Te", "Sb", "Te", "Sb", "Te", "Te", "Sb", "Te", "Sb", "Te", "I", "Pb", "I", "I", "Pb", "I", "I", "Pb", "I", "I", "Pb", "I", "I", "Pb", "I", "I", "Pb", "I", "I", "Pb", "I", "I", "Pb", "I", "I", "Pb", "I", "I", "Pb", "I", "I", "Pb", "I", "I", "Pb", "I"], "cell": [[15.592847, 0.0, 0.0], [-7.796425, 13.503802, 0.0], [0.0, 0.0, 28.775935]], "positions": [[-3.59835, 12.465048, 7.0], [-1.799176, 10.733792, 8.701821], [-4.198075, 10.041289, 10.690579], [-3.59835, 12.465048, 12.679337], [-1.799176, 10.733792, 14.381159], [0.599724, 11.426294, 7.0], [2.398898, 9.695038, 8.701821], [-1e-06, 9.002535, 10.690579], [0.599724, 11.426294, 12.679337], [2.398898, 9.695038, 14.381159], [4.797798, 10.38754, 7.0], [6.596973, 8.656284, 8.701821], [4.198074, 7.963781, 10.690579], [4.797798, 10.38754, 12.679337], [6.596973, 8.656284, 14.381159], [8.995872, 9.348786, 7.0], [10.795047, 7.61753, 8.701821], [8.396148, 6.925027, 10.690579], [8.995872, 9.348786, 12.679337], [10.795047, 7.61753, 14.381159], [-2.3989, 8.310032, 7.0], [-0.599726, 6.578776, 8.701821], [-2.998625, 5.886273, 10.690579], [-2.3989, 8.310032, 12.679337], [-0.599726, 6.578776, 14.381159], [1.799174, 7.271278, 7.0], [3.598349, 5.540022, 8.701821], [1.19945, 4.847519, 10.690579], [1.799174, 7.271278, 12.679337], [3.598349, 5.540022, 14.381159], [5.997248, 6.232524, 7.0], [7.796423, 4.501268, 8.701821], [5.397524, 3.808765, 10.690579], [5.997248, 6.232524, 12.679337], [7.796423, 4.501268, 14.381159], [10.195322, 5.19377, 7.0], [11.994497, 3.462514, 8.701821], [9.595598, 2.770011, 10.690579], [10.195322, 5.19377, 12.679337], [11.994497, 3.462514, 14.381159], [-1.19945, 4.155016, 7.0], [0.599724, 2.42376, 8.701821], [13.793672, 1.731257, 10.690579], [-1.19945, 4.155016, 12.679337], [0.599724, 2.42376, 14.381159], [2.998624, 3.116262, 7.0], [4.797799, 1.385006, 8.701821], [2.3989, 0.692503, 10.690579], [2.998624, 3.116262, 12.679337], [4.797799, 1.385006, 14.381159], [7.196698, 2.077508, 7.0], [8.995873, 0.346252, 8.701821], [-1.199451, 13.157551, 10.690579], [7.196698, 2.077508, 12.679337], [8.995873, 0.346252, 14.381159], [11.394773, 1.038754, 7.0], [5.397523, 12.8113, 8.701821], [2.998624, 12.118797, 10.690579], [11.394773, 1.038754, 12.679337], [5.397523, 12.8113, 14.381159], [0.0, 0.0, 7.0], [-5.99725, 11.772546, 8.701821], [7.196698, 11.080043, 10.690579], [0.0, 0.0, 12.679337], [-5.99725, 11.772546, 14.381159], [10.705231, 0.17, 21.775935], [12.004635, 2.420634, 19.892047], [9.405827, 2.420633, 18.008159], [6.807019, 6.921901, 21.775935], [8.106423, 9.172535, 19.892047], [5.507615, 9.172534, 18.008159], [6.807019, 2.420634, 21.775935], [8.106423, 4.671267, 19.892047], [5.507615, 4.671267, 18.008159], [-0.989405, 11.423169, 21.775935], [8.106423, 0.17, 19.892047], [5.507615, 0.17, 18.008159], [2.908807, 9.172535, 21.775935], [4.208211, 11.423168, 19.892047], [1.609403, 11.423168, 18.008159], [2.908808, 4.671268, 21.775935], [4.208211, 6.921901, 19.892047], [1.609403, 6.921901, 18.008159], [2.908808, 0.17, 21.775935], [4.208211, 2.420634, 19.892047], [1.609404, 2.420633, 18.008159], [-0.989404, 6.921901, 21.775935], [0.309999, 9.172535, 19.892047], [-2.288809, 9.172534, 18.008159], [-0.989404, 2.420634, 21.775935], [0.31, 4.671267, 19.892047], [-2.288808, 4.671267, 18.008159], [6.807019, 11.423169, 21.775935], [0.31, 0.17, 19.892047], [13.304039, 0.17, 18.008159], [-4.887616, 9.172535, 21.775935], [-3.588213, 11.423168, 19.892047], [-6.187021, 11.423168, 18.008159], [10.705231, 4.671268, 21.775935], [-3.588212, 6.921901, 19.892047], [9.405827, 6.921901, 18.008159]]}, "relaxed": {"symbols": ["Te", "Sb", "Te", "Sb", "Te", "Te", "Sb", "Te", "Sb", "Te", "Te", "Sb", "Te", "Sb", "Te", "Te", "Sb", "Te", "Sb", "Te", "Te", "Sb", "Te", "Sb", "Te", "Te", "Sb", "Te", "Sb", "Te", "Te", "Sb", "Te", "Sb", "Te", "Te", "Sb", "Te", "Sb", "Te", "Te", "Sb", "Te", "Sb", "Te", "Te", "Sb", "Te", "Sb", "Te", "Te", "Sb", "Te", "Sb", "Te", "Te", "Sb", "Te", "Sb", "Te", "Te", "Sb", "Te", "Sb", "Te", "I", "Pb", "I", "I", "Pb", "I", "I", "Pb", "I", "I", "Pb", "I", "I", "Pb", "I", "I", "Pb", "I", "I", "Pb", "I", "I", "Pb", "I", "I", "Pb", "I", "I", "Pb", "I", "I", "Pb", "I", "I", "Pb", "I"], "cell": [[15.592847, 0.0, 0.0], [-7.796425, 13.503802, 0.0], [0.0, 0.0, 28.889886]], "positions": [[-3.586008, 12.385807, 7.048484], [-1.782815, 10.652119, 8.726771], [-4.177688, 9.969788, 10.679153], [-3.589645, 12.401682, 12.624974], [-1.783193, 10.689782, 14.318872], [0.623297, 11.350493, 7.053248], [2.407533, 9.606688, 8.734786], [0.016572, 8.929598, 10.675296], [0.610938, 11.357485, 12.667783], [2.416037, 9.599183, 14.348579], [4.812548, 10.297748, 7.051808], [6.599832, 8.565191, 8.721227], [4.201074, 7.859801, 10.683954], [4.810768, 10.289587, 12.648997], [6.641336, 8.559215, 14.315191], [8.997447, 9.263649, 7.049363], [10.804979, 7.539692, 8.720798], [8.402671, 6.828725, 10.700007], [9.017855, 9.258058, 12.630047], [10.840196, 7.55159, 14.330994], [-2.397918, 8.24031, 7.052738], [-0.595655, 6.504299, 8.737121], [-3.001186, 5.820797, 10.691233], [-2.387124, 8.23449, 12.661908], [-0.602644, 6.501709, 14.347957], [1.802206, 7.184704, 7.055336], [3.594239, 5.456869, 8.730183], [1.182724, 4.773838, 10.679743], [1.804143, 7.188725, 12.684784], [3.586551, 5.461626, 14.343443], [5.998526, 6.133384, 7.05423], [7.799494, 4.416056, 8.721259], [5.397081, 3.720358, 10.697597], [6.013969, 6.141711, 12.663603], [7.809207, 4.428949, 14.356414], [10.192967, 5.115761, 7.053794], [12.000507, 3.385922, 8.722815], [9.602725, 2.69051, 10.712562], [10.202654, 5.103325, 12.673531], [11.994497, 3.352142, 14.347002], [-1.207613, 4.082139, 7.05339], [0.597604, 2.349067, 8.719489], [13.784651, 1.655797, 10.69094], [-1.211032, 4.067049, 12.659236], [0.567802, 2.330338, 14.303288], [2.998048, 3.026002, 7.051455], [4.802193, 1.302919, 8.715509], [2.398176, 0.619005, 10.681503], [2.993621, 3.042596, 12.644241], [4.770188, 1.335154, 14.315252], [7.210531, 1.991219, 7.052937], [9.01018, 0.258874, 8.721962], [-1.172764, 13.085092, 10.692365], [7.201244, 2.007735, 12.666003], [8.989893, 0.263096, 14.348358], [11.407903, 0.963919, 7.052156], [5.404287, 12.722345, 8.715094], [3.018346, 12.026826, 10.68666], [11.392063, 0.950143, 12.661526], [5.404344, 12.685482, 14.310737], [0.004707, -0.080901, 7.047632], [-5.988916, 11.690502, 8.708208], [7.204513, 10.982187, 10.683272], [-0.002484, -0.090395, 12.619491], [-5.980552, 11.69908, 14.27897], [10.71488, 0.362992, 21.813647], [11.993393, 2.617116, 19.888374], [9.418056, 2.581013, 17.926179], [6.718743, 7.006241, 21.803873], [8.055496, 9.304611, 19.980291], [5.496195, 9.386729, 17.98206], [6.844003, 2.536516, 21.833049], [8.078581, 4.793768, 19.878721], [5.503271, 4.746113, 17.929239], [-0.908659, 11.529414, 21.77005], [8.136753, 0.31734, 19.868865], [5.507993, 0.24037, 18.022566], [2.870429, 9.293391, 21.702921], [4.192707, 11.608934, 19.888063], [1.636934, 11.61288, 17.898586], [2.89094, 4.838017, 21.752896], [4.191872, 7.049833, 19.792402], [1.615847, 7.056565, 17.841027], [2.952296, 0.311141, 21.895741], [4.236708, 2.540528, 19.934537], [1.658436, 2.503832, 18.039366], [-0.992818, 7.104538, 21.706158], [0.301751, 9.318218, 19.749658], [-2.391834, 9.305804, 17.950286], [-1.009707, 2.681635, 21.825214], [0.306633, 4.840039, 19.813856], [-2.308297, 4.847533, 17.919571], [6.741734, 11.570205, 21.878917], [0.308026, 0.343554, 20.036204], [13.367706, 0.388072, 18.04013], [-4.912796, 9.270488, 21.856152], [-3.588873, 11.54001, 19.975686], [-6.230141, 11.581961, 18.134909], [10.661057, 4.83768, 21.817509], [-3.641279, 7.060943, 19.863221], [9.298173, 7.091523, 17.98455]]}}, "notes_on_the_results": {"warnings": ["One barrier is too near zero for this method to settle the type of alignment."]}, "run_times": ["HSE06 bands of a free sheet in our DFT code, on 12×12 k-points (3 atoms): 80 s on 16 vCPUs (Intel Xeon).", "HSE06 bands of a free sheet with spin–orbit coupling in our DFT code, on 12×12 k-points (3 atoms): 552 s on 16 vCPUs (Intel Xeon).", "r²SCAN bands of a free sheet with spin–orbit coupling in our DFT code, on 24×24 k-points (3 atoms): 36 s on 16 vCPUs (Intel Xeon).", "relaxation in r²SCAN+rVV10, in our DFT code (101 atoms): 301 s on 16 vCPUs (Intel Xeon).", "single point in r²SCAN+rVV10, in our DFT code, 3 runs (36 to 101 atoms): 41 to 63 s each on 16 vCPUs (AMD EPYC, Intel Xeon)."]}